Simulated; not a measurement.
{"formula": "Ag2InBSe4", "space_group": "I-4", "property": "surface energy and band edges", "of": {"face": "(1 0 2)", "terminations": ["Se, with Ag2InBSe2 at 0.31 Å beneath it as cut", "Se, with Ag2InBSe2 at 0.32 Å beneath it as cut"]}, "method": {"name": "r²SCAN on a slab, with HSE06 for the band edges that are marked so", "program": "dft", "known_error": "In our tests on ten faces, ionisation energies were on average 0.4 eV off in HSE06 and 0.8 in r²SCAN, and up to 1.1 and 1.7 too low (MgO), and seven faces' affinities 0.3 and 0.4 eV off on average, and up to 0.9 and 1.2; the surface energy is untested."}, "notes": ["The band edges are the crystal's own, and leave out the face's states in the gap, which either side may hold.", "The cut breaks 4.2 Ag–Se (2.62 to 2.71 Å), 2.1 B–Se (2.08 Å) and 2.1 In–Se (2.61 Å) bonds per nm², for the two new faces together.", "The slab's two sides differ, so its energy and stress are their means, and any pair of numbers is in the order of the terminations.", "The slab is bare and stoichiometric. A learned potential (PET-OMat) chose its cut and starting positions, from which r²SCAN relaxed it, with its middle held. A reconstruction may have been missed.", "The remaining notes are on the crystal's structure and ground state.", "r²SCAN puts Cu's and Ag's filled d levels too high, so such a compound's gap is typically 0.6 to 1.1 eV too narrow, and can close."], "structure": {"cell": {"a": 5.929, "c": 10.691}, "sites": [["Ag", "2a", 0, 0, 0], ["Ag", "2c", 0, 0.5, 0.25], ["In", "2b", 0, 0, 0.5], ["B", "2d", 0, 0.5, 0.75], ["Se", "8g", 0.2073, 0.2938, 0.8573]], "relaxed_in": "r²SCAN", "starting_structure": "a calculated one, made by putting other elements into a structure from the Materials Project or the Crystallography Open Database and relaxing it with the learned potential PET-OMat", "slab": {"atoms": 72, "thickness_A": 17.9, "surface_cell": {"a": 5.93, "b": 15.97, "gamma": 90.0}}}, "values": {"mean_surface_energy_J_per_m2": 0.32, "ionisation_energy_eV": [5.59, 5.59], "electron_affinity_eV": [4.65, 4.65], "ionisation_energy_hse06_eV": [5.96, 5.97], "electron_affinity_hse06_eV": [4.45, 4.46], "filled_surface_states_above_valence_top_eV": 0.2, "mean_tensile_surface_stress_averaged_over_directions_N_per_m": 0.2, "outer_atoms_move_out_from_slab_middle_A": [{"Se": 0.12}, {"Se": 0.43}]}, "ground_state": {"method": "r²SCAN", "program": "dft", "energy_above_hull_meV_per_atom": 32, "magnetic_order": "none"}, "run_times": {"this_property": ["The learned potential PET-OMat, first guess at the structure, which DFT may not use (8 atoms): 12 s on 4 vCPUs (AMD EPYC).", "The learned potential PET-OMat, screening and relaxations of candidate slabs, 3 runs (at most 128 atoms): from 2.2 min (1 face) to 9.1 min (13 faces) on 16 vCPUs (AMD EPYC), summing to 14 min.", "r²SCAN single point, 14 runs: from 23 s (16 atoms, 85 k-points) to 15 min (144 atoms, 20 k-points, cell with vacuum) on 16 vCPUs (AMD EPYC), summing to 33 min.", "r²SCAN single point, 5 runs: from 49 s (8 atoms, 225 k-points) to 63 s (24 atoms, 9 k-points, cell with vacuum) on 4 vCPUs (AMD EPYC), summing to 4.9 min.", "r²SCAN relaxation in a fixed cell, 6 runs (cell with vacuum): from 43 s (24 atoms, 16 k-points, 5 steps) to 3.1 min (72 atoms, 8 k-points, 7 steps) on 16 vCPUs (AMD EPYC), summing to 8.9 min.", "r²SCAN single point with band energies, 3 runs (cell with vacuum): from 88 s (32 atoms, 25 k-points, bands at 29 k-points) to 4.1 min (72 atoms, 10 k-points, bands at 22 k-points) on 16 vCPUs (AMD EPYC), summing to 8.0 min.", "r²SCAN single point with band energies, 2 runs (8 atoms, bands at 1 k-point): 12 s (75 k-points) and 15 s (5×5×5 k-mesh) on 4 vCPUs (AMD EPYC).", "HSE06 single point with band energies (8 atoms, 75 k-points, bands at 1 k-point): 33 s on 16 vCPUs (AMD EPYC).", "HSE06 single point, 2 runs (24 atoms, 9 k-points, cell with vacuum): 6.7 to 11 min each on 16 vCPUs (AMD EPYC).", "HSE06 single point (48 atoms, 6 k-points, cell with vacuum): 38 min on 32 vCPUs (AMD EPYC).", "Together these used 42 vCPU-hours.", "These runs were for 4 cuts of its faces together."]}}